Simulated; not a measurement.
{"formula": "K5Cd3F12", "space_group": "P-62m", "property": "relaxed structure and formation energy", "method": {"name": "r²SCAN", "program": "dft", "known_error": "On oxides and halides in our tests, it missed measured formation enthalpies by 0.07 eV per atom and volumes by 1% on average. Its competing phases and elements may have used any of our builds. Put on one zero, their energies agreed within 0.13 meV per atom in nine of ten, but about one magnetic run in fifty ended in another state."}, "notes": ["A learned potential took the relaxation's first steps, and DFT finished it. No distortion of lower symmetry was looked for, except any that an order of spins or orbitals brings, so the crystal may be unstable against one.", "The hull is built from a list of measured and predicted phases of these elements, in the same method. Most of those were relaxed by a learned potential and then loosely by DFT, which in a few left the potential's cell as it was.", "The states at the Fermi level are averaged over about 0.1 eV.", "A label such as K1 counts that element's sites, in the structure's order.", "The formation energy is relative to bcc K, hcp Cd and F₂ molecules.", "Our list of phases has no other structure of this formula, so none was compared.", "r²SCAN can give a metal moments that are too large, or that the real one lacks, and can choose the wrong order."], "caution": "Some of these results are doubtful; see the notes after them.", "structure": {"cell": {"a": 10.523, "c": 3.552}, "sites": [["K", "2c", "1/3", "2/3", 0], ["K", "3f", 0.2812, 0, 0], ["Cd", "3g", 0.658, 0, 0.5], ["F", "3f", 0.5282, 0, 0], ["F", "3f", 0.7919, 0, 0], ["F", "6k", 0.2114, 0.4451, 0.5]], "relaxed_in": "r²SCAN", "before_relaxation": {"source": "a guess, made by putting other elements into another crystal's structure, and relaxing or resizing it with learned potentials", "space_group": "P-62m", "cell": {"a": 10.505, "c": 3.55}, "sites": [["K", "2c", "1/3", "2/3", 0], ["K", "3f", 0.2819, 0, 0], ["Cd", "3g", 0.6559, 0, 0.5], ["F", "3f", 0.5277, 0, 0], ["F", "3f", 0.7917, 0, 0], ["F", "6k", 0.2084, 0.4456, 0.5]]}}, "values": {"formation_energy_eV_per_atom": -2.618, "energy_above_hull_meV_per_atom": 12, "cohesive_energy_eV_per_atom": 3.52, "band_gap_eV": 0.0, "states_at_fermi_level_per_eV_per_atom": 0.53, "unenhanced_sommerfeld_coefficient_mJ_per_K2_per_mol_of_atoms": 1.26, "density_g_per_cm3": 3.71, "volume_Å3_per_atom": 17.03, "magnetic_order": "ferromagnetic", "kind_of_order_is_decided_in_this_method": false, "net_moment_μB_per_formula_unit": 1.0, "dimensions_of_bonding": 3, "is_polar": false, "nearest_neighbours_Å": {"Cd–F": 2.14, "K–F": 2.6}, "neighbours": {"K1": "9 F (6 at 2.69 and 3 at 3.05 Å)", "K2": "7 F (1 at 2.60, 2 at 2.66 and 4 at 2.69 Å)", "Cd": "6 F (2 at 2.14, 2 at 2.24 and 2 at 2.27 Å) [CdF₆ octahedron, angles 76 to 105°]", "F1": "2 Cd at 2.24 Å (105° apart) and 3 K (1 at 2.60 and 2 at 3.05 Å)", "F2": "2 Cd at 2.27 Å (103° apart) and 2 K at 2.66 Å", "F3": "1 Cd at 2.14 Å and 4 K at 2.69 Å"}, "shortest_distances_of_other_pairs_Å": {"K–K": 3.55, "Cd–Cd": 3.55, "K–Cd": 3.77}, "lowest_mixture_of_other_formulas": [{"formula": "KCdF3", "space_group": "Pnma", "share_of_atoms": 0.75, "formation_energy_eV_per_atom": -2.707, "structure_is_from": "the Materials Project"}, {"formula": "KF2", "space_group": "I4/mmm", "share_of_atoms": 0.15, "formation_energy_eV_per_atom": -2.048, "structure_is_from": "our own calculations"}, {"formula": "KF", "space_group": "Fm-3m", "share_of_atoms": 0.1, "formation_energy_eV_per_atom": -2.929, "structure_is_from": "the Materials Project"}], "energy_above_that_mixture_meV_per_atom": 12}, "notes_on_the_results": {"notes": ["Through its 6 F, Cd shares edges with 2 Cd. That count leaves out K.", "The relaxed crystal is itself among the listed phases, one built by analogy with a form of K₅Hg₃F₁₂.", "The magnetic order is undecided, since a rougher run with opposed spins, which are slight within the atomic spheres, ended near or below parallel spins and wasn't followed up.", "The crystal's carriers and moments are those of holes in its anions' p bands. A functional without exact exchange spreads such holes too far, and so can a hybrid on the same symmetric structure. A real crystal would probably trap them, on single anions or in bonds between two, and not be a magnetic metal."]}, "run_times": {"relaxation_and_ground_state": ["The learned potential PET-MAD, first guess at the structure, which DFT may not use (20 atoms): 19 s on 4 vCPUs (AMD EPYC).", "r²SCAN single point, 4 runs (20 atoms): from 11 s (72 k-points, light settings) to 23 s (72 k-points, spin-polarised, light settings) on 4 vCPUs (AMD EPYC), summing to 70 s.", "r²SCAN single point, 8 runs: from 7 s (20 atoms, 72 k-points, spin-polarised, light settings) to 56 s (40 atoms, 64 k-points, spin-polarised, light settings) on 16 vCPUs, summing to 3.8 min.", "r²SCAN relaxation (20 atoms, 176 k-points, spin-polarised, 5 steps): 26 s on 16 vCPUs (Intel Xeon).", "r²SCAN single point with band energies, 2 runs (20 atoms, 350 k-points, spin-polarised): 38 s (bands at 12 k-points) and 92 s (bands at 104 k-points) on 16 vCPUs (Intel Xeon).", "Together these used 1.8 vCPU-hours."]}}